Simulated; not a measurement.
{"formula": "V2As", "space_group": "Cmce", "property": "magnetocrystalline anisotropy and orbital moments", "method": {"name": "r²SCAN with spin–orbit coupling, in the projected form, by second variation, summed by tetrahedra, without the spins' canting", "program": "dft", "known_error": "On 20 ferromagnetic metals in our tests, given their measured structures and orders, it had the measured easy direction for 16 and the anisotropy constant within a factor of two for 10, but another order can reverse its sign. r²SCAN has no unique form for spins that can tilt. On 60 random magnets with small cells, in the DFT code but with smearing, older PAW data and coarser k-meshes, the spin–orbit part in its multicollinear form, which we trust less, differed from the projected form's by a median of 21%, and had the other sign for 6."}, "notes": ["In the calculated order, spins are opposed in all of the V2–V2 pairs at 2.61 Å and in all of the V1–V2 pairs at 2.72 Å. An element's sites are numbered as they come in the structure. The real crystal's pattern can be another.", "The remaining notes are on the crystal's structure and ground state.", "r²SCAN can give a metal moments that are too large, or that the real one lacks, and can choose the wrong order.", "r²SCAN's large moments on V made several metals' volumes over 5% too large in our tests."], "caution": "Some of these results are doubtful; see the notes after them.", "structure": {"cell": {"a": 13.084, "b": 5.173, "c": 5.182}, "sites": [["V", "8d", 0.1689, 0, 0], ["V", "8f", 0, 0.2168, 0.2175], ["As", "8d", 0.36, 0, 0]], "relaxed_in": "r²SCAN", "starting_structure": "a calculated one from the Open Quantum Materials Database"}, "values": {"anisotropy_constant_MJ_per_m3": 0.057, "anisotropy_energy_meV_per_magnetic_atom": 0.0078, "easy_axis": "b", "hard_axis": "c", "direction_is_clear_of_the_k_point_error": true, "orbital_moments_μB": {"spins along b": {"V2": -0.01, "V1": -0.014}, "spins along a": {"V2": -0.014, "V1": -0.017}}}, "ground_state": {"method": "r²SCAN", "program": "dft", "energy_above_hull_meV_per_atom": 0, "magnetic_order": "antiferromagnetic"}, "notes_on_the_results": {"notes": ["Spin–orbit coupling is added to the collinear state by second variation. In r²SCAN the spin moments within atomic spheres are V2 ±1.24, V1 ±1.51 μB.", "The easiest direction is b. Spins along a cost 0.0078 meV per magnetic atom more, and along c, the hardest, 0.0277. The barrier between the first two is K = 0.057 MJ/m³, to within about 0.002 from the k-points and how they are summed.", "In meV per magnetic atom, the energy along a less that along b is made of +0.0090 from spin–orbit coupling in second variation with smearing, +0.0004 from removing the smearing and −0.0015 from the dipolar fields between the atoms (without a sample's shape). Half the change in each element's spin–orbit energy is V +0.0104, As −0.0010. That splits what two elements cause together equally between them, and would add up to the first part if second order were exact.", "Orbital moments are means over a site's atoms, projected on orthogonalised (Löwdin) atomic orbitals, in second variation, and positive where parallel to the atom's spin.", "The dipolar part is summed over the spin density of the run without spin–orbit coupling. It leaves out each atom's field on itself, taking an atom to be all the points that lie nearest to it. With touching spheres as the atoms, it would be −0.0012 meV per magnetic atom, in place of −0.0015.", "In its projected form, r²SCAN sees the spin density only along the direction that is being tested, so a tilt of the spins away from that direction has no exchange field. Symmetry lets the spins cant when they lie along some of these directions. The projected form leaves out the energy of that canting, which can exceed the whole anisotropy, and reverse its sign.", "The finest k-mesh has 2,400 points. The directions' energies are summed on it by tetrahedra, which have no smearing but converge more slowly with the k-mesh. The density, the spin and orbital moments and the elements' shares have a Gaussian smearing of 0.1 eV. The PAW data and the cutoff, of 429 eV, are the defaults of the DFT code.", "The anisotropy is for 0 K, and includes the dipolar energy. We haven't tested the orbital moments against measurements. The anisotropy belongs to the distorted crystal, and can be quite different in space group I4/mmm, with which the relaxation began.", "The remaining notes are on the crystal's structure and ground state.", "The crystal's relaxation began in space group I4/mmm with 6 atoms in the primitive cell, and didn't keep that symmetry.", "Against the structure on which the magnetic orders were first compared, the lowest one's relaxation strains the crystal by up to 1.2% and shifts atoms by up to 0.24 Å."]}, "run_times": {"this_property": ["r²SCAN single point (12 atoms, 300 k-points, spin-polarised): 32 s on 8 vCPUs (Intel Xeon).", "NumPy and SciPy, dipolar sum over the spin density: 6 s on 8 vCPUs (Intel Xeon).", "r²SCAN single point with force-theorem magnetic anisotropy, continued from the converged state (12 atoms, 300 k-points, 2,400-point k-mesh for the non-self-consistent bands, spin-polarised): 6.7 min on 8 vCPUs (Intel Xeon).", "Together these used 59 vCPU-minutes."]}}